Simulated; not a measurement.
{"formula": "Cu2ZnGeS4", "space_group": "I-42m", "property": "point defect", "of": {"defect": "Al on Zn's site"}, "method": {"name": "HSE06 supercell at one k-point, with the atoms held where r²SCAN left them after a search in PBEsol, and corrected for its size", "program": "VASP 6.6.1, with our DFT code for the band gap and the permittivities, and pydefect 0.10.1 for the correction", "known_error": "Twenty donors' levels were 0.13 eV from measured ones on average, but the eight deeper than 0.1 eV were 0.3 off and the worst 1.2."}, "notes": ["Charges from +1 to −1 were calculated, in a supercell of 48 atoms whose images lie 9.9 Å apart. There, at one mean-value k-point, away from Γ, VASP relaxed eight defect structures with PBEsol, and then, with r²SCAN, the best at each charge that the defect held. A relaxation stops, often at its first step in the second functional, once it is predicted to gain under 4 meV more in the first or 8 meV in the second, and that gain is counted. One that runs out of steps may have up to 50 meV left. The size correction (after Kumagai and Oba) uses a static permittivity of 10.0 to 10.7 by axis.", "Only the nearest neighbours are listed, so longer bonds may be left out.", "The remaining notes are on the crystal's structure and ground state.", "r²SCAN puts Cu's and Ag's filled d levels too high, so such a compound's gap is typically 0.6 to 1.1 eV too narrow, and can close."], "caution": "Some of these results are doubtful; see the notes after them.", "structure": {"cell": {"a": 5.28, "c": 10.626}, "sites": [["Cu", "4d", 0, 0.5, 0.25], ["Zn", "2a", 0, 0, 0], ["Ge", "2b", 0, 0, 0.5], ["S", "8i", 0.2422, 0.2422, 0.373]], "relaxed_in": "r²SCAN", "starting_structure": "a calculated one from the Materials Project"}, "values": {"host_band_gap_eV": 1.64, "stable_charges": [1, 0], "further_charges_may_be_stable": true, "transition_levels": [{"charges": "+1/0", "above_valence_band_eV": null, "below_conduction_band_eV": null}]}, "ground_state": {"method": "r²SCAN", "program": "our DFT code", "energy_above_hull_meV_per_atom": 0, "magnetic_order": "none"}, "notes_on_the_results": {"notes": ["VASP then ran HSE06 on three of the defect's structures and on the perfect cell, with the atoms held. Those are the states that were stable in r²SCAN or might become so, and the hybrid hasn't tested any other charge. The valence-band top is the perfect cell's highest level, moved by r²SCAN's step from its k-point to the true top, and the gap of 1.6 eV is HSE06's by our DFT code.", "The study in r²SCAN has these doubts. At a charge of −1, but for the move of the conduction-band bottom to HSE06's, electrons are bound hardly more deeply than in the perfect crystal, if at all, and may lie on the host. So that charge isn't counted. Whether a charge more negative than 0 is stable isn't known, since that turns on an energy that this method can't give. The hybrid ran only on its structures, so a level beside a charge of −1 isn't settled here either.", "As the Fermi level rises through the gap, the defect's charge goes from +1 to 0. (+1/0) isn't settled: at a charge of 0, the search for a trapped electron found only one that has at most a quarter of its orbital on any one atom, and whose depth this method can't give. It isn't known whether the defect can turn negative.", "Counting from the valence-band top, the study from r²SCAN's energies, in the same gap, has (+1/−1) unsettled at 1.57 eV. Not all of that study's levels are settled.", "At a charge of +1, it has 4 S at 2.29 Å, where Zn had 4 S at 2.35 Å.", "These further numbers aren't settled. By HSE06's own states, at +1, 0 and −1, (+1/0) lies 0.04 eV inside the conduction band.", "Another form of this crystal is 5 meV per atom lower, so this one may be unstable to a distortion that this supercell can't hold."]}, "run_times": {"this_property": ["Our DFT code, r²SCAN single point (8 atoms, 75 k-points): 4 s on 4 vCPUs (AMD EPYC).", "Our DFT code, HSE06 single point with band energies (8 atoms, 5×5×5 k-mesh, bands at 1 k-point): 28 s on 16 vCPUs (AMD EPYC).", "Our DFT code, r²SCAN single point with band energies (8 atoms, 147 k-points, bands at 4 k-points): 6 s on 4 vCPUs (AMD EPYC).", "Our DFT code, r²SCAN DFPT Γ-point phonons, permittivity and Born charges with their ground state (8 atoms, 245 k-points, 2,400-point non-uniform k-mesh for the field's response in a reduced basis): 9.8 min on 16 vCPUs (AMD EPYC).", "pydefect, finite-size charge corrections, 12 runs: 2 to 3 s each on 4 vCPUs, summing to 34 s.", "Its runs, timed or not, include those on the perfect crystal, and the semilocal search for the defect's structures."]}}